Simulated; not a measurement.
{"formula": "BaYbZn2Sn2", "space_group": "P-3m1", "property": "Mössbauer parameters", "of": {"nucleus": "119Sn"}, "method": {"name": "r²SCAN", "program": "dft", "known_error": "In our tests its isomer shifts missed 27 measured ones by 0.12 mm/s on average, and its splittings were typically a quarter off, and too large for tin(II)."}, "notes": ["The parameters are for atoms at rest. Velocities are for the γ ray of 23.87 keV. The splitting has the sign of eQVzz, for the excited level's tabulated quadrupole moment Q of −132 mb (Stone, IAEA, INDC(NDS)-0833, 2021).", "The isomer shift is against CaSnO₃ or SnO₂, from the density at the nucleus by a straight line that is fitted to the measured shifts of 27 sites. How well it ranks similar crystals hasn't been tested.", "Spin–orbit coupling is left out, which can move the gradients at and beside Yb and Sn. In our tests it moved some heavy elements' by next to nothing, and Bi's in Bi₂Se₃ by over half.", "The remaining notes are on the crystal's structure and ground state.", "r²SCAN binds trivalent Yb too weakly, by about 0.6 eV for each Yb atom beyond its usual error, and divalent YbCl₂ by 0.4, in our tests against measurement. It also puts Yb's filled 4f levels too high, which narrows the gap of a compound of divalent Yb or closes it."], "caution": "The crystal's structure or ground state is in some doubt; see the notes after the results.", "values": {"sites": {"Sn": {"isomer_shift_mm_per_s": 1.81, "quadrupole_splitting_mm_per_s": 0.41, "Vzz_1e21_V_per_m2": -4.94, "asymmetry": 0, "Vzz_axis": "along c"}}}, "structure": {"cell": {"a": 4.662, "c": 8.603}, "sites": [["Ba", "1a", 0, 0, 0], ["Yb", "1b", 0, 0, 0.5], ["Zn", "2d", "1/3", "2/3", 0.3296], ["Sn", "2d", "1/3", "2/3", 0.7203]], "relaxed_in": "r²SCAN", "starting_structure": "a calculated one from the Open Quantum Materials Database"}, "ground_state": {"method": "r²SCAN", "program": "dft", "energy_above_hull_meV_per_atom": 2, "magnetic_order": "none"}, "notes_on_the_results": {"notes": ["By Löwdin's projections, Sn's valence shell holds 1.39 s and 3.47 p electrons, of which the p orbital along the axis of Vzz holds 1.19 electrons, and the two across it 1.14 each on average. These counts move charge from anions to cations, so they compare only between sites with like neighbours, and to about 0.03 electron. In our tests an imbalance of under 0.2 electron followed the gradient poorly. In a few test crystals an s electron was worth about +3.6 mm/s of shift, and a p electron −0.4.", "The remaining notes are on the crystal's structure and ground state.", "Spin–orbit coupling takes the ground state's density of states at the Fermi level from 0.32 to 0.99 per eV per atom. So large a change may come from a sharp peak, and is then unreliable."]}, "run_times": {"this_property": ["r²SCAN single point with electric field gradients (6 atoms, 3,000 k-points): 17 s on 16 vCPUs (Intel Xeon).", "r²SCAN single point with electric field gradients (6 atoms, 1,536 k-points): 19 s on 4 vCPUs (AMD EPYC).", "r²SCAN single point (6 atoms, 648 k-points): 13 s on 4 vCPUs (AMD EPYC).", "Together these used 6.7 vCPU-minutes."]}}